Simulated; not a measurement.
{"step": "SiCl(CH3)2* → SiClCH3* + CH3*", "face": "Cu(111)", "about": "Part of a network of reactions for the thermal atomic layer deposition of Cu on itself. The slab was cut from the crystal at rev-vdW-DF2's lattice (a = 3.608 Å), and is 6.2 Å thick, with its lowest 50% of atoms held. In rev-vdW-DF2's tests of this slab with Cl, CO and an adatom, a finer k-mesh than the energies' moved an energy of adsorption by up to 0.02 eV (1.4%), a wider cell (where the site was the same) by 0.03 eV (2.2%), and more held layers by 0.04 eV (3.0%), where the percentages are of those energies' mean size.", "method": "Plane-wave PAW DFT in our DFT code. rev-vdW-DF2 made the structures and vibrations, from starts that learned potentials proposed, and r²SCAN+rVV10, optB88-vdW and RPBE are single points on those structures. optB88-vdW is close kin to rev-vdW-DF2, so their agreement shows little, and RPBE has no dispersion, so it binds large fragments too weakly. A star marks what is adsorbed. Each fragment is alone in its cell on a clean face, where a film that grows is crowded and rough. Energies are electronic, with no zero-point energy unless they say so. The slab is Cu64, with its lowest 32 atoms held, in a cell of 0.90 nm² by 22.5 Å, with a dipole correction. Its k-mesh is 2×2 shifted for structures and 4×4 shifted for energies, which are extrapolated from a Gaussian smearing of 0.2 eV. Each energy had a search for lower electronic states. rev-vdW-DF2's also tested for a magnet, and the other methods have spin only where it found one. Wavenumbers are with the slab held still, so by the reduced mass the stretch of a bond to one of its atoms is too low, by up to about half where that atom is much the lighter. Reactants and products are each at their lowest found, and apart, from runs that aren't among those timed here. Atoms count as bonded within 1.22 times the sum of their covalent radii plus 0.1 Å, and hollows of different stacking aren't told apart.", "search": "The learned potential PET-MAD began 18 scans and 40 guesses with the bonds half made, and refined the lowest, which it also tried at 24 other places. Another learned potential climbed from 32 copies of the lowest tops. DFT tried 2 of the lowest paths, and a lower one may exist. Moves between sites and conformers are taken to be faster than the step. One calculator jumped between all these structures, which is the likely cause of any warning on its trajectory's energy.", "known_errors": ["Against 15 barriers of small molecules on Ru, Rh, Ir and NiAl, derived from measurements (three are those of functionals that match molecular beams, one of them RPBE), the mean absolute error was 0.41 eV (46% of the mean size) in rev-vdW-DF2, 0.50 (55%) in r²SCAN+rVV10, 0.35 (39%) in optB88-vdW and 0.16 (18%) in RPBE. On average rev-vdW-DF2 put the 7 from the gas 0.56 eV (77%) too low, the 5 splittings on the surface 0.29 eV (31%) too low and the 3 recombinations 0.28 eV (22%) too high. In rev-vdW-DF2, 29 differences between them of over 0.2 eV (0.87 on average) were 58% off, and 86% had the right sign. So rev-vdW-DF2 missed our pass mark (0.2 eV and 25%, with differences under 50% off and 85% right in sign). RPBE met it. Trends between faces are barely tested. No measured case had a halogen, a precursor or a large ligand, or was on Mo or a silicide.", "A random 162 steps were searched again on PET-MAD alone, about three times as hard and from another seed. In rev-vdW-DF2 its top was over 0.1 eV lower (about 14% of a typical barrier) in 24, and that much higher in 11. Only 10 of the lower ones were converged saddles that lead to the products, and those were at most 0.5 eV lower.", "As a test of the program alone, VASP made r²SCAN+rVV10 single points on the same structures for 1099 steps of smaller fragments without spin. Its barriers differed from our DFT code's by a mean 0.004 eV (0.6% of their mean size), and by at most 0.03."], "outcome": "The top is a saddle that was converged on DFT's forces, with a negative curvature along its mode. DFT relaxations from its two sides gave the structures before and after it. Those could stop at 0.05 eV/Å, so either may be a shelf and no true minimum.", "top_above_the_reactants_eV": {"rev-vdW-DF2": 1.19, "r²SCAN+rVV10": 1.17, "optB88-vdW": 1.25, "RPBE": 1.31, "range": "0.14 eV, 11% of their mean size (0.08 eV without RPBE)"}, "reaction_energy_eV": {"rev-vdW-DF2": 0.87, "r²SCAN+rVV10": 0.76, "optB88-vdW": 0.96, "RPBE": 0.96, "range": "0.20 eV, 23% of their mean size (0.20 eV without RPBE)", "signs": "agree"}, "rates": {"about": "By transition-state theory, at kT/h over the highest in free energy of the top and the two sides, with no tunnelling, diffusion or count of equivalent paths. Where two fragments meet, a constant is per site, and is to be multiplied by both coverages. The adsorbate's atoms vibrate harmonically on a rigid slab, with imaginary modes and those under 50 cm⁻¹ raised to that, which understates the entropy of what is loosely bound.", "°C": [200, 300, 400], "forward": {"rev-vdW-DF2_zero_point_change_to_the_top_eV": -0.05, "rev-vdW-DF2_prefactor_over_the_top_at_300_°C_per_s": "2.7e+12", "log10_rate_constant_per_s": {"rev-vdW-DF2": [0.2, 2.4, 3.9], "r²SCAN+rVV10": [0.4, 2.6, 4.1], "optB88-vdW": [-0.3, 1.9, 3.5], "RPBE": [-1.0, 1.3, 3.0], "range": [1.4, 1.3, 1.1], "range_without_RPBE": [0.7, 0.7, 0.6]}}, "backward": {"rev-vdW-DF2_zero_point_change_to_the_top_eV": 0.02, "rev-vdW-DF2_prefactor_over_the_top_at_300_°C_per_s": "1.5e+12", "log10_rate_constant_per_s": {"rev-vdW-DF2": [8.6, 9.2, 9.7], "r²SCAN+rVV10": [7.6, 8.4, 9.0], "optB88-vdW": [9.0, 9.5, 9.9], "RPBE": [8.3, 8.9, 9.4], "range": [1.4, 1.1, 0.9], "range_without_RPBE": [1.4, 1.1, 0.9]}}}, "in_rev-vdW-DF2": {"apart": {"SiCl(CH3)2*": "Si to 2 Cu; Cl to 1 Cu", "CH3*": "C to 3 Cu", "SiClCH3*": "Si to 3 Cu"}, "along_the_path": {"before": {"eV_against_the_top_on_the_structures_mesh": -1.16, "parting_Si5–C6_Å": 1.89, "bonded": "Si to 2 Cu; Cl to 1 Cu"}, "top": {"eV_against_the_top_on_the_structures_mesh": 0.0, "parting_Si5–C6_Å": 2.81, "bonded": "Si to 3 Cu; C to 1 Cu"}, "after": {"eV_against_the_top_on_the_structures_mesh": 0.0, "parting_Si5–C6_Å": 2.99, "bonded": "Si to 3 Cu; C to 2 Cu"}}, "at_the_top": {"bonds_to_the_slab_Å": {"Si5–Cu(s)": [2.24, 2.34, 2.85], "C6–Cu(s)": [2.09]}, "own_bonds_Å": {"C1–Si5": 1.88, "Si5–Cl10": 2.13}, "bader_charge_e": -0.04, "bader_charges_e": {"C1": -0.72, "Si5": 1.58, "C6": -0.3, "Cl10": -0.73}, "work_function_eV": {"clean": 5.02, "with_it": 4.51}, "d_band_centre_of_the_bonded_atoms_when_clean_eV": -2.44, "largest_move_of_a_slab_atom_Å": 0.32, "wavenumbers_cm-1": "70i 23 62 78 103 107 155 172 195 235 271 351 442 649 660 676 721 773 1188 1216 1346 1386 1387 1410 2717 2928 2961 3011 3026 3034", "structure_Å": "C1 0.00 0.00 3.36; H2 -0.80 0.66 2.99; H3 -0.47 -0.91 3.78; H4 0.57 0.50 4.16; Si5 1.12 -0.53 1.95; C6 2.35 1.99 2.07; H7 2.97 1.35 2.70; H8 1.44 2.30 2.60; H9 2.95 2.93 1.97; Cl10 2.72 -1.46 2.99; Cu(s) 0.48 -1.34 -0.04; Cu(s) 3.07 -1.31 0.01; Cu(s) 1.82 0.99 0.31"}}, "run_times": ["a search for a fragment's poses with the learned potential PET-MAD (74 atoms): 486 s on 16 vCPUs (AMD EPYC).", "a search for a step's saddles with the learned potential PET-MAD (74 atoms): 1,175 s on 16 vCPUs (Intel Xeon).", "rev-vdW-DF2 search for a saddle and its ends in our DFT code, with the learned potential PET-MAD choosing the steps, 2 runs (74 atoms): 435 to 488 s each on 16 vCPUs (AMD EPYC).", "rev-vdW-DF2 relaxation of a slab in our DFT code (64 atoms): 33 s on 16 vCPUs (AMD EPYC).", "rev-vdW-DF2 single point on a slab in our DFT code, with a search for lower electronic states, 3 runs (64 to 74 atoms): 61 to 535 s each on 16 vCPUs (AMD EPYC, Intel Xeon).", "r²SCAN+rVV10 single point on a slab in our DFT code, with a search for lower electronic states, 2 runs (64 to 74 atoms): 156 to 228 s each on 16 vCPUs (AMD EPYC).", "optB88-vdW single point on a slab in our DFT code, with a search for lower electronic states, 2 runs (64 to 74 atoms): 51 to 198 s each on 16 vCPUs (AMD EPYC, Intel Xeon).", "RPBE single point on a slab in our DFT code, with a search for lower electronic states, 2 runs (64 to 74 atoms): 42 to 106 s each on 16 vCPUs (AMD EPYC, Intel Xeon).", "searches for saddles and their ends with a learned potential, and not DFT (74 atoms): 20 s on one shared H100.", "rev-vdW-DF2 force constants of an adsorbate by finite differences in our DFT code, 2 runs (74 atoms): 493 to 744 s each on 16 vCPUs (Intel Xeon)."]}